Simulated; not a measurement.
{"formula": "MgV2O6", "space_group": "C2/m", "property": "point defect", "of": {"defect": "interstitial V"}, "method": {"name": "r²SCAN supercell at one k-point, searched from several starting structures in PBEsol, corrected for its size, and set against HSE06's band edges", "program": "VASP 6.6.1, with our DFT code for the band edges and the permittivity, and pydefect 0.10.1 for the correction", "known_error": "This sort of defect wasn't checked systematically, but donors' levels deeper than 0.1 eV were 0.4 eV from measured ones on average, and anion vacancies' 0.6 eV; formation energies were 0.5 eV off for Schottky and Frenkel pairs, nearly all in halides, and a like calculation of neutral oxygen vacancies was 0.8 eV off."}, "notes": ["Charges from +5 to −1 were calculated, in a supercell of 72 atoms whose images lie 9.7 Å apart. There, at one mean-value k-point, away from Γ, VASP relaxed 26 defect structures with PBEsol, and then, with r²SCAN, the best at each charge that the defect held. A relaxation stops, often at its first step in the second functional, once it is predicted to gain under 4 meV more in the first or 8 meV in the second, and that gain is counted. One that runs out of steps may have up to 50 meV left. The size correction (after Kumagai and Oba) uses a static permittivity of 8.1 to 19.4 by axis.", "The remaining notes are on the crystal's structure and ground state.", "A real form can lie above another if it is made at high pressure or temperature. DFT can also misrank two forms, as r²SCAN puts rutile above anatase, and hcp Co above bcc.", "In our tests on thirteen oxides of pentavalent V, the gap in r²SCAN was from 13% narrower than the measured one to 30% wider, and more often wider."], "caution": "Some of these results are doubtful; see the notes after them.", "values": {"host_band_gap_eV": 4.16, "stable_charges": null, "transition_levels": [{"charges": "+5/+4", "above_valence_band_eV": null, "below_conduction_band_eV": null}, {"charges": "+4/+3", "above_valence_band_eV": null, "below_conduction_band_eV": null}, {"charges": "+3/+2", "above_valence_band_eV": null, "below_conduction_band_eV": null}, {"charges": "+2/+1", "above_valence_band_eV": null, "below_conduction_band_eV": null}, {"charges": "+1/0", "above_valence_band_eV": null, "below_conduction_band_eV": null}], "formation_energy_with_fermi_level_at_valence_band_top_eV": {"+5": -8.03, "+4": null, "+3": null, "+2": -2.62, "+1": null, "0": 3.5}, "formation_energy_with_fermi_level_in_mid_gap_eV": null, "growth_for_these_energies": {"favours_the_defect": "most", "chemical_potentials_from_elements_at_0_K_eV": {"V": -5.22}, "in_equilibrium_with": ["solid Mg₂V₂O₇ from the Materials Project", "solid V₆O₁₃ from the Materials Project"]}, "opposite_growth": {"chemical_potentials_from_elements_at_0_K_eV": {"V": -5.91}, "in_equilibrium_with": ["O₂ gas at 1000 K and 1 bar", "solid Mg₂V₂O₇ from the Materials Project"], "adds_to_formation_energy_eV": 0.69}, "unpaired_electrons": {"+5": 0, "+4": 1, "+3": 0, "+2": 3, "+1": 0, "0": 1}}, "structure": {"cell": {"a": 9.327, "b": 3.439, "c": 6.784, "beta": 111.58}, "sites": [["Mg", "2a", 0, 0, 0], ["V", "4i", 0.1952, 0, 0.6596], ["O", "4i", 0.0416, 0, 0.7267], ["O", "4i", 0.3085, 0, 0.4364], ["O", "4i", 0.3488, 0, 0.8853]], "relaxed_in": "r²SCAN", "starting_structure": "a measured one from the Crystallography Open Database"}, "ground_state": {"method": "r²SCAN", "program": "our DFT code", "energy_above_hull_meV_per_atom": 13, "magnetic_order": "none"}, "notes_on_the_results": {"notes": ["Aligned by the mean electrostatic potential, HSE06's valence-band top lies 0.66 eV below r²SCAN's, and its conduction-band bottom 0.54 eV above r²SCAN's, whose gap is 2.95 eV with the supercell's settings. Unless it is said below, a deep level stays put while those edges move, so its depth changes by that edge's shift.", "At a charge of +2, with three unpaired electrons and 78% of the atoms' spin on four V, it has 6 O at 1.80 to 2.12 Å. At a charge of +4, with one unpaired electron and 66% of the atoms' spin on two V, it has 4 O at 1.67 to 2.01 Å, and 2 V atoms have moved 0.8 to 0.9 Å away from it. At a charge of +5, it has 4 O at 1.67 to 2.02 Å, and 2 V atoms have moved 0.7 to 0.9 Å away from it. At a charge of 0, with one unpaired electron and 75% of the atoms' spin on three V, it has 6 O at 1.89 to 2.19 Å.", "From its element at 0 K, whatever else that would form, it costs 5.22 eV less.", "The following capture's numbers are only for information, and aren't settled, since the energy of one of its two charges isn't. At a charge of +3 the defect can capture a hole from the valence-band top, which frees 2.28 eV. Its luminescence isn't settled, since with the atoms held the charge of +4 came out below its relaxed state, so these numbers are only for information. The relaxation is −0.16 eV within the cell, and 0.52 eV with the correction for its size, which would put the emission's peak at 1.76 eV. This capture is at the level (+4/+3), 2.28 eV above the valence-band top and 1.88 eV below the conduction-band bottom. That isn't among the levels above, since the state at a charge of +3 misses being stable by 0.38 eV where it comes nearest. In that state, it has 4 O at 1.70 to 1.86 Å.", "Where V has a partly filled d or f shell, its levels are less sure, since r²SCAN misplaces such a shell. At a charge of +5 the correction for the cell's size is 3.5 eV. It takes the charge as a point, and hasn't been tested here at so high a charge, so what rests on that state is less sure than usual.", "The closed shell at a charge of +3 came out unstable beside a stable open one, from whose structure it wasn't started. So a lower form or spin of it may have been missed, and its energy and levels aren't settled. The closed shell at a charge of +1 came out unstable beside a stable open one, from whose structure it wasn't started. So a lower form or spin of it may have been missed, and its energy and levels aren't settled. At a charge of +4 the search missed a lower structure, that of the next charge, so its energy and levels aren't settled. That charge may be the lowest in mid-gap, so the energy there isn't settled.", "These numbers aren't settled, and are only for information. The charges that came out stable are +5, +4, +2 and 0. With the Fermi level at the valence-band top, the formation energy came out at −6.41 eV at a charge of +4, −4.13 eV at +3 and 1.01 eV at +1. Counted from the valence-band top, the runs put the level (+5/+4) at 1.62 eV, the level (+4/+2) at 1.90 eV and the level (+2/0) at 3.06 eV. In mid-gap the formation energy came out at 1.54 eV.", "O₂ is taken as no richer than at 1000 K and 1 bar, and all else is at 0 K. With the Fermi level less than 1.61 eV above the valence-band top its energy is below zero, so it would form until it had pushed the Fermi level back.", "The size correction reaches 3.5 eV, so the energy at a charge of +5, +4 and +3 is less sure. Its structure at a charge of +1 isn't described here, and may differ by bonds that are broken or made. Only its likeliest places were calculated, so a lower one may have been missed. Only the nearest neighbours are listed, so longer bonds may be left out. In such a compound of V, HSE06's gap may be too wide as well as too narrow, and the levels' depths err with it. The edges' error also passes into the formation energies of charged states, and of those with a shallow or localised carrier.", "The remaining notes are on the crystal's structure and ground state.", "The crystal lies 13 meV per atom above another structure of this formula, one built by analogy with a form of NiV₂O₆, in space group C2/c."]}, "run_times": {"this_property": ["Our DFT code, r²SCAN single point (9 atoms, 108 k-points): 7 s on 4 vCPUs (AMD EPYC).", "Our DFT code, HSE06 single point with band energies (9 atoms, 108 k-points, bands at 6 k-points): 45 s on 16 vCPUs (AMD EPYC).", "Our DFT code, r²SCAN single point with band energies (9 atoms, 240 k-points, bands at 4 k-points): 8 s on 4 vCPUs (AMD EPYC).", "Our DFT code, r²SCAN DFPT Γ-point phonons, permittivity and Born charges with their ground state (9 atoms, 108 k-points, 108-point k-mesh for the density and further k-points of its own for the field's response): 13 s on 16 vCPUs (AMD EPYC).", "pydefect, finite-size charge corrections, 39 runs: 2 to 4 s each on 4 vCPUs (Intel Xeon), summing to 90 s.", "Its runs, timed or not, include those on the perfect crystal, and any on an element, but not those behind its hull of competing phases."]}}